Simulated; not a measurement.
{"property": "core-level binding energies and their shifts (XPS)", "surface": "4H-SiC(0001), with one H on each top Si atom", "species": "ClF3 (chlorine trifluoride), after a reaction on the surface. It is split into ClF (with no bond to the surface) and 2 × F (bonded to the surface's Si). H2 came loose from the slab. Within the adsorbate 2 Cl–F bonds opened. Within the slab 2 Si–H bonds opened and 1 H–H bond formed.", "structure_from": "r²SCAN+rVV10 in our DFT code relaxed it, after a search with a learned potential. That search was for the whole adsorbate and met this product on the way, so other products may lie lower, and the barrier to it wasn't calculated. In that functional it lies at -6.92 eV from the clean slab and the free adsorbate.", "series": ["Core levels of the products of the adsorption of fluorinating gases on 4H-SiC(0001), with one H on each top Si atom, changing the gas", "Core levels of the products of the adsorption of the compounds MF3 on 4H-SiC(0001), with one H on each top Si atom, changing the central atom M"], "slab": "The slab was cut from the bulk crystal, with 4 bilayers and an H-capped back. The lowest bilayer and its H are held. Here its cell has 48 C, 48 Si, 24 H, Cl and 3 F in all, on 0.98 nm², which makes 1.02 of the added species per nm². It ends on a hexagonally stacked bilayer, which is one of this polytype's two sorts of terrace.", "definition": "A binding energy is the energy that takes one electron out of that atom's core shell, with the other electrons relaxed and the nuclei held, as in the main line of an X-ray photoelectron spectrum (XPS). It counts from the clean face's vacuum level, with the substrate's own lines held where they are on the clean face, as spectra are aligned in practice. A measured spectrum counts from the sample's Fermi level, and so lies several eV lower, so it's the distances between the lines here, the substrate's included, that compare with one. A shift is this line less the other, so that a positive one is a higher binding energy. Its initial-state part is the change in the depth of the shell's Kohn–Sham level without a hole, and its final-state part is the rest, which is negative where the hole is better screened. Satellites, multiplets and vibrations are left out.", "method": "Plane-wave PAW DFT in VASP 6.6.1, in r²SCAN, HSE06 and PBEsol, all on that one structure, with a cutoff of 450 eV, real-space projectors, Gaussian smearing of 0.05 eV, the Γ point, and the Coulomb kernel cut off across the vacuum. The PAW files are C, Si_GW, H, Cl_GW and F. Each energy is the difference of two self-consistent total energies, with and without the hole (ΔSCF). The hole is spherical and has no spin, and the rest of the core is frozen. The runs have no spin. The electron leaves the slab. Our own classical correction turns the thin slab, with a hole in every cell, into a thick solid with one hole. It treats the hole as a charge in a layered dielectric (after Komsa and Pasquarello, Phys. Rev. Lett. 110, 095505, 2013), whose permittivity is the slab's own answer to a field in r²SCAN. With a hole the bands' fillings are held, with few or no empty bands, so VASP's warnings of too few bands and of their order are expected. The energy is minimised until a step gains under 3 meV, or for at most 16 steps (twice, if those still gain over 30), in PBEsol from the ground state's orbitals, and then in each other functional from the last one's. That aims at the state which grows out of the ground state, though where the hole pulls an empty level down, electrons can drift into it. Charges are Bader's, from critic2, and count the hole's own. They're only a rough guide to a shift, since a hole makes its atom's basin swell, and the border between two atoms of one element moves easily. So a species' gain of Bader electrons overstates what the hole draws from the slab, most of all where its atom is bonded to the surface. A bond here is a distance within about 0.4 Å of the sum of two covalent radii.", "scale": "The calculation gives only differences, so each functional is made to match one measured line of each element, which no shift depends on: F 1s at 694.31 eV in HF gas (as given by Beach, 1985); Cl 2p3/2 at 207.39 eV in HCl gas (as given by Beach, 1985); Si 2p3/2 at 107.1 eV in SiH4 gas (our estimate from the 107.3 eV that Ozaki et al., 2016 give for Si 2p, which we take for the doublet's centre); C 1s at 290.84 eV in CH4 gas (as given by Wang and Chong, 2025).", "known_errors": "Our lab check was on bare and ended faces of Si, Ge, diamond and SiC, small organic molecules on Si and Ge, and bare III–V faces. r²SCAN missed 31 measured shifts between two lines of one element in one sample by 0.12 eV on average, or 25% of their mean size (HSE06 by 0.12 eV and PBEsol by 0.14 eV), and by 0.6 at most, and had the right sign in 24 of the 25 of 0.2 eV or more. It missed 6 distances between lines of unlike elements by 0.17 eV on average, or 0.06% (HSE06 by 0.16 eV and PBEsol by 0.24 eV), and by 0.3 at most. In a change of those from one species or surface to another it missed by 0.23 eV, or 25% of the changes' mean size. That met our own marks. On the molecules by which we chose the PAW files, r²SCAN's shifts differed on average from those of all-electron PySCF, whose whole core relaxes, by 0.03 eV for F (3%; 8 molecules; 0.01 eV in the final-state part alone), 0.09 eV for Cl (3%; 7 molecules; 0.03 eV in the final-state part alone), 0.18 eV for Si (7%; 6 molecules; 0.11 eV in the final-state part alone) and 0.05 eV for C (1%; 10 molecules; 0.03 eV in the final-state part alone). In tests on a few insulators and semiconductors, a line moved by 0.03 eV on average and 0.16 at most with the holes twice as far apart, at the same coverage (21 holes, in PBEsol); by 0.03 eV on average and 0.10 at most with a thicker slab (9 holes, in PBEsol); by 0.01 eV on average and 0.08 at most with a finer k-mesh (15 holes, in PBEsol); by 0.03 eV on average and 0.13 at most with a cutoff of 600 eV and exact projectors (9 holes, in r²SCAN). Between our thin slabs of one compound, the distance of the substrate's own lines from each other varies by up to about 0.4 eV (0.7 in SrTiO₃). No shift of a surface species from a free molecule was checked against measurements, and such a one also has the error of the face's vacuum level. The lines are for this coverage, and include the field of the species in the other cells. In three PBEsol tests outside metals, a quarter of the coverage moved a line by 0.14 to 0.37 eV, or 14 to 27% of the species' change to the vacuum level. A line also depends on its structure: bonds 0.02 Å shorter moved one molecule's Hf 4f by 0.22 eV.", "substrate": {"about": "Its own lines are of a hole on one atom near the clean slab's middle, which is only 4 Å under its outermost atoms, moved by their initial-state shifts to the mean of that element's atoms there.", "binding_energy_eV": {"Si 2p3/2": {"r²SCAN": 105.63, "HSE06": 105.64, "PBEsol": 105.58}, "C 1s": {"r²SCAN": 287.96, "HSE06": 288.04, "PBEsol": 288.17}}, "electronic_permittivity_in_the_slab's_middle_in_r²SCAN": 6.6, "change_of_the_vacuum_level_from_the_clean_face's_in_r²SCAN_eV": 1.21}, "lines": [{"line": "F 1s", "atom": "F1", "which_is": "F, bonded to Si of the surface", "atoms_like_it_with_itself": 2, "bond_lengths_ang": {"surface Si": [1.6]}, "height_over_the_clean_face's_outermost_heavy_atom_ang": 1.6, "binding_energy_eV": {"r²SCAN": 690.82, "HSE06": 690.69, "PBEsol": 690.72}, "shifts": [{"from": "free ClF3's F bonded to Cl (the mean of 3 such atoms, at 693.16 eV in r²SCAN, which lie from 692.35 to 694.77)", "eV": {"r²SCAN": -2.34, "HSE06": -2.42, "PBEsol": -2.46}, "initial-state_part_in_r²SCAN_eV": -1.36, "final-state_part_in_r²SCAN_eV": -0.98}], "in_r²SCAN": {"bader_charge_without_and_with_the_hole_e": [-0.85, -0.04], "species'_gain_of_bader_electrons_with_the_hole": 0.12, "correction_for_the_hole's_images_already_included_eV": 3.23}}, {"line": "Cl 2p3/2", "atom": "Cl2", "which_is": "Cl in ClF (which has no bond to the surface), bonded to F", "atoms_like_it_with_itself": 1, "bond_lengths_ang": {"F": [1.69]}, "height_over_the_clean_face's_outermost_heavy_atom_ang": 3.2, "doubt": "Its energy was slow to settle, probably as electrons drifted into a level that the hole pulls down. So every functional's value may include some or all of that transfer, and a measured line may be split, or lie higher. The hole draws much of an electron from the slab, although its species has no bond to the surface. That state may be weak in a spectrum, whose main line would then lie higher.", "binding_energy_eV": {"r²SCAN": 204.93, "HSE06": 205.26, "PBEsol": 204.82}, "shifts": [{"from": "free ClF3's Cl bonded to 3 F", "eV": {"r²SCAN": -7.85, "HSE06": -7.86, "PBEsol": -7.76}, "initial-state_part_in_r²SCAN_eV": -5.23, "final-state_part_in_r²SCAN_eV": -2.62}], "in_r²SCAN": {"bader_charge_without_and_with_the_hole_e": [0.27, 0.58], "species'_gain_of_bader_electrons_with_the_hole": 0.48, "correction_for_the_hole's_images_already_included_eV": 3.46}}, {"line": "F 1s", "atom": "F3", "which_is": "F in ClF (which has no bond to the surface), bonded to Cl", "atoms_like_it_with_itself": 1, "bond_lengths_ang": {"Cl": [1.69]}, "height_over_the_clean_face's_outermost_heavy_atom_ang": 4.8, "doubt": "Its energy was slow to settle, probably as electrons drifted into a level that the hole pulls down. So every functional's value may include some or all of that transfer, and a measured line may be split, or lie higher. The hole draws much of an electron from the slab, although its species has no bond to the surface. That state may be weak in a spectrum, whose main line would then lie higher.", "binding_energy_eV": {"r²SCAN": 689.03, "HSE06": 689.08, "PBEsol": 689.0}, "shifts": [{"from": "free ClF3's F bonded to Cl (the mean of 3 such atoms, at 693.16 eV in r²SCAN, which lie from 692.35 to 694.77)", "eV": {"r²SCAN": -4.13, "HSE06": -4.03, "PBEsol": -4.18}, "initial-state_part_in_r²SCAN_eV": -1.64, "final-state_part_in_r²SCAN_eV": -2.49}], "in_r²SCAN": {"bader_charge_without_and_with_the_hole_e": [-0.43, 0.1], "species'_gain_of_bader_electrons_with_the_hole": 0.52, "correction_for_the_hole's_images_already_included_eV": 3.65}}, {"line": "Si 2p3/2", "atom": "Si4", "which_is": "surface Si bonded to 3 C, and to F of the species", "atoms_like_it_with_itself": 2, "bond_lengths_ang": {"C": [1.86, 1.86, 1.87], "species F": [1.6]}, "height_over_the_clean_face's_outermost_heavy_atom_ang": 0.0, "binding_energy_eV": {"r²SCAN": 106.28, "HSE06": 106.29, "PBEsol": 106.15}, "shifts": [{"from": "the substrate's own line", "eV": {"r²SCAN": 0.65, "HSE06": 0.65, "PBEsol": 0.57}, "initial-state_part_in_r²SCAN_eV": 0.23, "final-state_part_in_r²SCAN_eV": 0.42}], "in_r²SCAN": {"bader_charge_without_and_with_the_hole_e": [2.91, 2.14], "correction_for_the_hole's_images_already_included_eV": 3.06}}], "agreement_of_the_functionals": {"shifts_whose_sign_they_agree_on": 4, "shifts_whose_sign_they_disagree_on": 0, "their_mean_span": "0.11 eV, or 3% of the shifts' mean size"}, "clean_face's_top_atoms'_binding_energies_in_r²SCAN_eV": ["Si bonded to H and 3 C, 0.0 Å deep: 105.52"], "structure": {"about": "In Å, with z along the outward normal. The atoms with lines are numbered, and the rest of the species and the slab's nearest atoms follow.", "cell_ang": [[10.652, 0.0, 0.0], [-5.326, 9.225, 0.0], [0.0, 0.0, 25.0]], "atoms": ["F1 0.00 0.00 0.00", "Cl2 3.07 -1.24 1.64", "F3 3.45 -0.98 3.27", "Si4 -0.01 0.00 -1.60", "F 2.66 -4.60 0.00", "Si 2.66 -4.61 -1.60", "H 2.61 -1.57 -0.09", "C -0.89 -1.53 -2.18", "C -0.89 1.54 -2.18", "C 1.77 0.01 -2.18", "H 4.62 1.29 2.59", "C 1.77 -3.08 -2.19", "C 1.77 -6.14 -2.18", "C 4.43 -4.61 -2.18", "Si -0.89 -1.54 -4.07", "Si -0.89 1.54 -4.07", "Si 1.77 0.01 -4.08", "Si -2.67 -1.53 -1.56", "Si -2.67 1.54 -1.55", "H -0.01 -3.07 -0.07", "Si -0.01 -3.07 -1.55", "Si 0.00 3.08 -1.55", "Si 2.66 -1.54 -1.61", "H -0.01 -6.15 -0.07", "H 5.34 -3.07 -0.07", "Si 2.66 1.55 -1.55", "H -2.68 -1.54 -0.07", "H -2.68 1.54 -0.07", "H 0.01 3.08 -0.07"]}, "run_times": ["the ground state of a slab in VASP, in PBEsol and then r²SCAN and then HSE06, with its answer to a field (124 atoms): 757 s on 16 vCPUs (Intel Xeon).", "a core hole of a slab in VASP, in PBEsol and then r²SCAN and then HSE06, 4 runs (124 atoms): 544 to 633 s each on 16 vCPUs (Intel Xeon)."]}